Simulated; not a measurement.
{"material": "Pt₂Te₃ on GaN(000-1)", "family": "contacts to nitride semiconductors", "design": {"semiconductor": "GaN", "face": "(000-1)", "contact": "Pt2Te3"}, "name": "Pt₂Te₃ on GaN(000-1)", "semiconductor": "GaN", "semiconductor_face": "(000-1)", "contact": "Pt2Te3", "contact_structure": "relaxed from COD 8104023", "contact_space_group": "R-3m", "spin": "none, so any magnetic order is left out", "terminating_element": null, "segregated_element": null, "method": "Periodic cells of alternating semiconductor and contact, each with two interfaces and its own orientation of the contact, which takes the strain. The learned potential PET-MAD chose each cell's endings and arrangement. Our DFT code then relaxed all but the semiconductor's middle in r²SCAN (PAW, 480 eV). A barrier joins r²SCAN's Fermi level to the bulk's HSE06 band edges through the electrostatic potential in that middle, with spin–orbit coupling in the valence edge. It is the named face's, and the interface energy is the mean of that face's and the opposite one's. The interface energy is against the bulk semiconductor and the strained contact, whose strain energy is the learned potential's, at the chemical potentials given, which are in the middle of any range that is left free, and against the pure element for any added atoms. That with no reservoir has each cell at the potentials that favour it least, of those that the two crystals allow. A relaxation has settled once its forces are under 0.12 eV/Å and the next step promises under 0.03 eV, or once they are under 0.35 eV/Å and two steps have gained under 0.03 eV.", "check_against_measurements": {"summary": "This method failed its comparison with measurements on such contacts. Against published electron barriers of 13 contacts on GaN and AlN, it was 1.16 eV off (root mean square), though studies of n-type and p-type layers differ by more than that among themselves. Within one study, the difference between two contacts was 1.00 eV off, which is worse than the 0.42 eV of predicting none. AlGaN₂, BN, most compounds and interface energies are unchecked. That comparison came before the search was made to favour stoichiometric faces, and a rerun of most of its cases was still worse than predicting none. The calculated gaps of GaN and AlN are 3.15 and 5.61 eV, against a measured 3.43 (Liu et al., MRS Proceedings) and 6.02 (Physical Review B 82, 075208, 2010). So these values are this method's, and aren't known to be a real contact's.", "properties": {}}, "notes": ["with one cell, the barrier is that of the arrangement found, and another search could give a different one", "on this polar face the barrier is rough, as the potential's slope in the semiconductor's middle is followed in a straight line to the face", "every interface is clean and at 0 K; the search lets the outer 3 to 4 Å of each crystal mix, which for a reactive metal can take up most or all of the contact, as that may be only 11 Å thick", "the search is short and can miss the lowest arrangement, and the barriers have no image lowering or band bending", "the k-mesh is shifted to leave out the zone's centre, so states at a band's very edge aren't sampled; a negative barrier means that the Fermi level lies in the band, and its size is rough", "VASP supplied the band edges' small steps from the k-mesh to the true extrema, and the spin–orbit shift", "in choosing the cells, any more or less N than a stoichiometric face has was priced at whichever end of the semiconductor's range of chemical potentials favours it least", "the search could add or remove outer atoms, so the element that meets the contact needn't be the one that usually ends this face"], "electron_barrier_eV": 2.49, "hole_barrier_eV": 0.66, "hse06_band_gap_eV": 3.15, "interface_energy_J_per_m2": 1.94, "interface_energy_with_no_reservoir_J_per_m2": 1.94, "values_are": "means over the cells", "cells_without_a_result": 0, "barrier_standard_error_eV": 0.27, "barrier_standard_error_is": "from the 0.27 eV by which such a contact's cells usually scatter", "chemical_potentials_against_the_elements_eV": {"Ga": -0.65, "N": -0.65, "Pt": -0.53, "Te": -0.35}, "cells": [{"contact_face": "(0001)", "contact_strains_percent": [4.9, 4.9], "area_angstrom2": 61.6, "formula": "Ga63N63Pt16Te24", "electron_barrier_eV": 2.49, "hole_barrier_eV": 0.66, "interface_energy_J_per_m2": 1.94, "rough_electron_barrier_at_the_opposite_face_eV": 0.54, "k_mesh": [4, 4, 1], "largest_force_eV_per_angstrom": 0.111, "relaxation_settled": true, "thickest_mixed_layer_angstrom": 0.0, "contact_atoms": 40, "contact_atoms_over_3.6_angstrom_from_the_semiconductors": 31, "structure_from_the_learned_potential": {"lattice_angstrom": [[6.377, 5.523, 0.0], [-7.971, 2.761, 0.0], [-2.704, -0.909, 40.278]], "species": ["Te", "Te", "Te", "Te", "Pt", "Pt", "Pt", "Pt", "Te", "Te", "Te", "Te", "Ga", "Ga", "Ga", "Ga", "Ga", "Ga", "N", "Ga", "N", "N", "N", "N", "N", "N", "Ga", "Ga", "Ga", "Ga", "Ga", "Ga", "Ga", "N", "N", "N", "N", "N", "N", "N", "Ga", "Ga", "Ga", "Ga", "Ga", "Ga", "Ga", "N", "N", "N", "N", "N", "N", "N", "Ga", "Ga", "Ga", "Ga", "Ga", "Ga", "Ga", "N", "N", "N", "N", "N", "N", "N", "Ga", "Ga", "Ga", "Ga", "Ga", "Ga", "Ga", "N", "N", "N", "N", "N", "N", "N", "Ga", "Ga", "Ga", "Ga", "Ga", "Ga", "Ga", "N", "N", "N", "N", "N", "N", "N", "Ga", "Ga", "Ga", "Ga", "Ga", "Ga", "Ga", "N", "N", "N", "N", "N", "N", "N", "Ga", "Ga", "Ga", "Ga", "Ga", "Ga", "Ga", "N", "N", "N", "N", "N", "N", "N", "Ga", "Ga", "Ga", "Ga", "Ga", "Ga", "Ga", "N", "N", "N", "N", "N", "N", "N", "Te", "Te", "Te", "Te", "Pt", "Pt", "Pt", "Pt", "Te", "Te", "Te", "Te", "Te", "Te", "Te", "Te", "Pt", "Pt", "Pt", "Pt", "Pt", "Pt", "Pt", "Pt", "Te", "Te", "Te", "Te"], "cartesian_positions_angstrom": [[-4.651, 2.292, -16.091], [-1.525, 5.113, -16.006], [-0.09, 1.024, -16.084], [2.766, 3.722, -15.475], [-0.494, 7.365, -14.715], [0.245, 3.197, -14.665], [-3.653, 4.465, -14.587], [3.207, 5.511, -13.344], [-2.06, 2.565, -13.415], [0.65, 5.418, -13.27], [-2.513, 7.106, -12.942], [-5.678, 3.925, -12.986], [3.182, 5.558, -10.856], [-1.612, 2.764, -10.743], [-4.823, 2.791, -10.694], [0.032, 5.518, -10.634], [1.625, 2.694, -10.67], [-1.63, 8.241, -10.629], [0.021, 3.647, -10.132], [-3.156, 5.564, -10.626], [3.184, 3.698, -10.107], [-1.615, 0.932, -10.075], [1.614, 6.475, -10.08], [-3.2, 3.709, -10.105], [-1.551, 6.403, -9.962], [-6.433, 3.648, -9.974], [-1.606, 0.92, -8.102], [1.609, 6.448, -8.098], [0.004, 3.665, -8.099], [3.186, 3.693, -8.1], [-3.194, 3.686, -8.094], [-6.394, 3.666, -8.028], [-1.579, 6.429, -8.014], [-3.201, 5.52, -7.473], [1.598, 2.762, -7.479], [-1.597, 2.764, -7.491], [0.025, 5.502, -7.472], [3.188, 5.521, -7.478], [-4.778, 2.758, -7.47], [-0.023, -0.006, -7.446], [-4.778, 2.758, -5.497], [-3.194, 5.52, -5.498], [-1.594, 2.762, -5.509], [0.01, 5.515, -5.497], [-0.008, 0.002, -5.483], [1.596, 2.764, -5.5], [3.189, 5.522, -5.505], [-6.375, 3.681, -4.884], [3.188, 3.683, -4.881], [-3.187, 3.68, -4.883], [-1.593, 6.436, -4.886], [-1.601, 0.924, -4.879], [-0.001, 3.676, -4.882], [1.597, 6.441, -4.88], [-6.377, 3.682, -2.917], [3.188, 3.682, -2.917], [-3.188, 3.682, -2.917], [-1.594, 6.443, -2.917], [-1.594, 0.92, -2.917], [0.0, 3.682, -2.917], [1.594, 6.443, -2.917], [-4.783, 2.761, -2.277], [-3.188, 5.522, -2.277], [-1.594, 2.761, -2.277], [0.0, 5.522, -2.277], [0.0, 0.0, -2.277], [1.594, 2.761, -2.277], [3.188, 5.522, -2.277], [-4.783, 2.761, -0.32], [-3.188, 5.522, -0.32], [-1.594, 2.761, -0.32], [0.0, 5.522, -0.32], [0.0, 0.0, -0.32], [1.594, 2.761, -0.32], [3.188, 5.522, -0.32], [-6.377, 3.682, 0.32], [3.188, 3.682, 0.32], [-3.188, 3.682, 0.32], [-1.594, 6.443, 0.32], [-1.594, 0.92, 0.32], [0.0, 3.682, 0.32], [1.594, 6.443, 0.32], [-6.377, 3.682, 2.277], [3.188, 3.682, 2.277], [-3.188, 3.682, 2.277], [-1.594, 6.443, 2.277], [-1.594, 0.92, 2.277], [0.0, 3.682, 2.277], [1.594, 6.443, 2.277], [-4.783, 2.761, 2.917], [-3.188, 5.522, 2.917], [-1.594, 2.761, 2.917], [0.0, 5.522, 2.917], [0.0, 0.0, 2.917], [1.594, 2.761, 2.917], [3.188, 5.522, 2.917], [-4.778, 2.763, 4.877], [-3.188, 5.526, 4.878], [-1.594, 2.763, 4.878], [0.002, 5.525, 4.878], [-0.001, 0.0, 4.877], [1.594, 2.767, 4.876], [3.189, 5.525, 4.867], [-6.377, 3.684, 5.491], [3.188, 3.694, 5.509], [-3.186, 3.686, 5.501], [-1.593, 6.443, 5.501], [-1.602, 0.917, 5.509], [-0.002, 3.684, 5.501], [1.603, 6.441, 5.51], [-1.599, 0.916, 7.472], [3.186, 3.694, 7.472], [1.604, 6.445, 7.473], [-6.376, 3.685, 7.452], [-0.001, 3.689, 7.468], [-3.184, 3.684, 7.469], [-1.596, 6.443, 7.469], [-4.782, 2.758, 8.063], [-0.006, 0.006, 8.062], [1.599, 2.77, 8.062], [-3.206, 5.534, 8.076], [0.016, 5.537, 8.077], [-1.592, 2.744, 8.078], [3.189, 5.526, 8.193], [1.502, 2.719, 10.021], [-1.506, 8.233, 10.021], [-4.777, 2.871, 10.023], [-3.161, 5.497, 10.058], [-1.581, 2.803, 10.058], [-0.04, 5.523, 10.059], [3.19, 5.526, 10.172], [-1.613, 6.431, 10.597], [-3.163, 3.679, 10.598], [-0.008, 3.714, 10.602], [-6.377, 3.688, 10.621], [1.582, 6.509, 10.744], [3.143, 3.641, 10.744], [-1.533, 0.907, 10.746], [-0.912, 0.578, 12.793], [2.56, 3.249, 12.79], [1.552, 7.194, 12.798], [-1.582, 4.589, 12.857], [-0.751, 6.812, 14.136], [-0.086, 2.754, 14.141], [-3.933, 4.203, 14.135], [3.192, 5.509, 14.119], [-6.376, 3.67, 15.338], [-3.099, 6.497, 15.408], [0.826, 4.937, 15.424], [-2.502, 2.325, 15.427], [-4.751, 1.838, 18.145], [-0.772, 0.439, 18.193], [-1.589, 4.583, 18.153], [2.385, 3.251, 18.152], [-0.782, 6.884, 19.254], [3.203, 5.522, 19.269], [-3.967, 4.156, 19.225], [0.009, 2.75, 19.27], [-2.38, 2.302, 20.658], [-6.349, 3.661, 20.62], [0.813, 5.054, 20.65], [-3.184, 6.412, 20.64], [-4.77, 1.843, 21.759], [-0.821, 0.402, 21.809], [-1.551, 4.622, 21.775], [2.416, 3.15, 21.758]]}, "structure_relaxed_in_r2scan": {"lattice_angstrom": [[6.377, 5.523, 0.0], [-7.971, 2.761, 0.0], [-2.714, -0.902, 40.282]], "species": ["Te", "Te", "Te", "Te", "Pt", "Pt", "Pt", "Pt", "Te", "Te", "Te", "Te", "Ga", "Ga", "Ga", "Ga", "Ga", "Ga", "N", "Ga", "N", "N", "N", "N", "N", "N", "Ga", "Ga", "Ga", "Ga", "Ga", "Ga", "Ga", "N", "N", "N", "N", "N", "N", "N", "Ga", "Ga", "Ga", "Ga", "Ga", "Ga", "Ga", "N", "N", "N", "N", "N", "N", "N", "Ga", "Ga", "Ga", "Ga", "Ga", "Ga", "Ga", "N", "N", "N", "N", "N", "N", "N", "Ga", "Ga", "Ga", "Ga", "Ga", "Ga", "Ga", "N", "N", "N", "N", "N", "N", "N", "Ga", "Ga", "Ga", "Ga", "Ga", "Ga", "Ga", "N", "N", "N", "N", "N", "N", "N", "Ga", "Ga", "Ga", "Ga", "Ga", "Ga", "Ga", "N", "N", "N", "N", "N", "N", "N", "Ga", "Ga", "Ga", "Ga", "Ga", "Ga", "Ga", "N", "N", "N", "N", "N", "N", "N", "Ga", "Ga", "Ga", "Ga", "Ga", "Ga", "Ga", "N", "N", "N", "N", "N", "N", "N", "Te", "Te", "Te", "Te", "Pt", "Pt", "Pt", "Pt", "Te", "Te", "Te", "Te", "Te", "Te", "Te", "Te", "Pt", "Pt", "Pt", "Pt", "Pt", "Pt", "Pt", "Pt", "Te", "Te", "Te", "Te"], "cartesian_positions_angstrom": [[-4.673, 2.236, -16.15], [-1.581, 5.121, -16.035], [-0.105, 1.058, -16.088], [2.76, 3.709, -15.493], [-0.503, 7.407, -14.722], [0.251, 3.21, -14.648], [-3.672, 4.46, -14.614], [3.192, 5.466, -13.329], [-2.081, 2.558, -13.461], [0.633, 5.444, -13.292], [-2.496, 7.151, -12.921], [-5.671, 3.933, -13.001], [3.18, 5.556, -10.867], [-1.614, 2.758, -10.779], [-4.829, 2.791, -10.712], [0.032, 5.521, -10.663], [1.64, 2.698, -10.698], [-1.63, 8.252, -10.638], [0.022, 3.648, -10.137], [-3.147, 5.573, -10.637], [3.194, 3.698, -10.09], [-1.619, 0.938, -10.064], [1.614, 6.473, -10.077], [-3.197, 3.71, -10.11], [-1.541, 6.405, -9.955], [-6.43, 3.654, -9.972], [-1.604, 0.922, -8.114], [1.609, 6.448, -8.114], [0.007, 3.664, -8.128], [3.189, 3.691, -8.112], [-3.191, 3.687, -8.116], [-6.393, 3.669, -8.046], [-1.574, 6.429, -8.027], [-3.197, 5.518, -7.464], [1.598, 2.765, -7.471], [-1.594, 2.768, -7.487], [0.03, 5.5, -7.464], [3.19, 5.522, -7.471], [-4.774, 2.759, -7.465], [-0.02, -0.005, -7.436], [-4.777, 2.758, -5.504], [-3.194, 5.518, -5.503], [-1.593, 2.763, -5.516], [0.012, 5.512, -5.503], [-0.008, 0.0, -5.488], [1.596, 2.765, -5.507], [3.19, 5.522, -5.51], [-6.374, 3.682, -4.882], [3.189, 3.683, -4.878], [-3.185, 3.679, -4.879], [-1.591, 6.435, -4.882], [-1.6, 0.926, -4.876], [-0.0, 3.675, -4.878], [1.597, 6.441, -4.877], [-6.377, 3.682, -2.917], [3.188, 3.682, -2.917], [-3.188, 3.682, -2.917], [-1.594, 6.443, -2.917], [-1.594, 0.92, -2.917], [0.0, 3.682, -2.917], [1.594, 6.443, -2.917], [-4.783, 2.761, -2.277], [-3.188, 5.522, -2.277], [-1.594, 2.761, -2.277], [0.0, 5.522, -2.277], [0.0, 0.0, -2.277], [1.594, 2.761, -2.277], [3.188, 5.522, -2.277], [-4.783, 2.761, -0.32], [-3.188, 5.522, -0.32], [-1.594, 2.761, -0.32], [0.0, 5.522, -0.32], [0.0, 0.0, -0.32], [1.594, 2.761, -0.32], [3.188, 5.522, -0.32], [-6.377, 3.682, 0.32], [3.188, 3.682, 0.32], [-3.188, 3.682, 0.32], [-1.594, 6.443, 0.32], [-1.594, 0.92, 0.32], [0.0, 3.682, 0.32], [1.594, 6.443, 0.32], [-6.377, 3.682, 2.277], [3.188, 3.682, 2.277], [-3.188, 3.682, 2.277], [-1.594, 6.443, 2.277], [-1.594, 0.92, 2.277], [0.0, 3.682, 2.277], [1.594, 6.443, 2.277], [-4.783, 2.761, 2.917], [-3.188, 5.522, 2.917], [-1.594, 2.761, 2.917], [0.0, 5.522, 2.917], [0.0, 0.0, 2.917], [1.594, 2.761, 2.917], [3.188, 5.522, 2.917], [-4.777, 2.761, 4.883], [-3.186, 5.525, 4.885], [-1.594, 2.761, 4.884], [0.003, 5.522, 4.884], [-0.001, -0.002, 4.883], [1.595, 2.766, 4.883], [3.19, 5.523, 4.873], [-6.375, 3.683, 5.488], [3.19, 3.692, 5.507], [-3.185, 3.685, 5.502], [-1.59, 6.441, 5.502], [-1.601, 0.916, 5.507], [-0.002, 3.683, 5.5], [1.605, 6.439, 5.508], [-1.597, 0.915, 7.474], [3.19, 3.692, 7.474], [1.606, 6.441, 7.476], [-6.374, 3.682, 7.45], [0.001, 3.687, 7.472], [-3.181, 3.682, 7.474], [-1.593, 6.441, 7.474], [-4.779, 2.756, 8.059], [-0.002, 0.004, 8.056], [1.601, 2.766, 8.056], [-3.202, 5.531, 8.077], [0.02, 5.534, 8.082], [-1.588, 2.743, 8.08], [3.192, 5.523, 8.192], [1.501, 2.709, 10.014], [-1.496, 8.229, 10.018], [-4.775, 2.874, 10.021], [-3.149, 5.492, 10.062], [-1.579, 2.8, 10.065], [-0.038, 5.514, 10.068], [3.196, 5.523, 10.169], [-1.606, 6.431, 10.601], [-3.16, 3.676, 10.6], [-0.002, 3.706, 10.607], [-6.372, 3.685, 10.628], [1.588, 6.505, 10.756], [3.156, 3.64, 10.748], [-1.533, 0.903, 10.753], [-0.928, 0.585, 12.771], [2.57, 3.256, 12.748], [1.538, 7.164, 12.775], [-1.593, 4.58, 12.877], [-0.749, 6.803, 14.117], [-0.126, 2.733, 14.151], [-3.955, 4.218, 14.102], [3.185, 5.497, 14.075], [-6.385, 3.662, 15.29], [-3.098, 6.493, 15.382], [0.842, 4.891, 15.428], [-2.562, 2.318, 15.418], [-4.759, 1.828, 18.122], [-0.786, 0.452, 18.218], [-1.618, 4.592, 18.159], [2.355, 3.268, 18.14], [-0.795, 6.9, 19.265], [3.192, 5.516, 19.27], [-3.983, 4.153, 19.228], [-0.0, 2.769, 19.262], [-2.37, 2.295, 20.658], [-6.363, 3.682, 20.61], [0.828, 5.064, 20.656], [-3.171, 6.415, 20.623], [-4.748, 1.871, 21.74], [-0.794, 0.391, 21.848], [-1.506, 4.634, 21.777], [2.457, 3.15, 21.751]]}}], "run_times": ["structure search with the learned potential PET-MAD (166 atoms): 752 s on 16 vCPUs (AMD EPYC).", "r²SCAN relaxation in our DFT code (166 atoms): 178 s on 16 vCPUs (Intel Xeon).", "r²SCAN single point in our DFT code (166 atoms): 1,331 s on 16 vCPUs (Intel Xeon)."]}